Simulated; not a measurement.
{"title": "Infrared bands before and after a step. Dissociative adsorption, on bare InP(110): HfCl₄ dissociates at its bond to Cl", "sort": "dissociative adsorption", "process": "Steps of this sort occur in chemical vapour and atomic layer deposition. These molecules and this surface are one of many combinations that were calculated for comparison, and need not be a working process.", "equation": "HfCl₄ → HfCl₃* + Cl*", "notation": "A star marks what is bound to the surface.", "surface": "bare InP(110)", "molecules": ["HfCl₄, hafnium tetrachloride"], "series": [{"series": "on several surfaces: HfCl₄ dissociates at its bond to Cl", "what_changes": "the surface", "here": "bare InP(110)"}, {"series": "on bare InP(110): MCl₄ dissociates at its bond to Cl", "what_changes": "the central atom M", "here": "Hf"}, {"series": "on bare InP(110): HfL₄ dissociates at its bond to L", "what_changes": "the ligand L", "here": "Cl"}], "method": {"structures": "The slab was cut from the bulk crystal, with 5 atomic layers and a bare, relaxed back. The lowest 2 are held. The cell has r²SCAN+rVV10's own lattice constants. A learned potential (or in a few steps a rule) proposed the step's product, and r²SCAN+rVV10 in our DFT code relaxed it and the surface before the step. Lower forms may exist. The periodic cell is 12.49 by 11.77 Å at 90°, with about 10 Å of vacuum along z. For this record each method relaxed all but the 24 held atoms again, in that same cell, by our quasi-Newton optimiser on VASP's forces, to 0.015 eV/Å unless a doubt says otherwise.", "dft": "Plane-wave PAW DFT in VASP 6.6.1, with a cutoff of 520 eV, a 2×2 mesh of k-points shifted from Γ by 0.5 and 0.5 of a step, Gaussian smearing of 0.01 eV, a dipole correction, and no spin unless a note says so. A value is r²SCAN+rVV10's unless it names another method.", "vibrations": "Each method's force constants are from central differences of its forces, at ±0.03 Å, or ±0.015 Å for an H on C, N, O, F or another H. Only the atoms whose positions are listed move: the added and the reacting groups, some other groups whose bond to H the step stretches, shortens or turns, and some of the atoms that hold them. The others are held in place, and atoms that a translation of the slab relates share their constants.", "bands": "A band gathers nearby modes with one assignment, and gives their summed intensity and their mean wavenumber, weighted by the intensities of r²SCAN+rVV10's modes. Another method's modes, and those with every moving H replaced by D, are matched by overlap, and left out where that is poor. Modes under 300 cm⁻¹ aren't given, nor the slab's own, nor most that are dark because like groups move out of phase. A band's coupling is the kinetic energy that the held neighbours would have as free masses, as a share of its own. It's stated from 4%, where the band is less sure, and the band is left out from 8%, or from 30% for a ligand's own motion. Some that are given still lie among the slab's own phonons, and would mix with them.", "assignments": "Our code makes the assignments, by each bond's share of the potential energy and the bends' kinetic energies. Shares are rough for bends, and for bonds in a ring or a bridge, so a name with a share under half is unsure too. “On” lists a group's bonded neighbours, and a dash says nothing of a bond's order. Symmetric and antisymmetric compare a bridge's bonds to like atoms, and otherwise the like bonds of the atom that is named first. A force constant is the Cartesian one between the bond's two atoms, along the bond, and not a valence one.", "intensities": "An intensity is the usual double-harmonic one, per mole of cells, for only the named directions of the field. The normal one is from the slope of the whole cell's dipole, so it includes the slab's screening, and is that for a field in the vacuum. That slope is found from the forces in fields of ±0.1 V/Å. The in-plane one sums both directions, from PBEsol's Born charges by perturbation theory, with no dipole correction. These are rough on so few k-points, and what their sum misses zero by is taken off the slab's own heavy atoms."}, "known_errors": ["Against 31 measured bands of groups on semiconductors, r²SCAN+rVV10's wavenumbers (with anharmonicity for stretches of H, and otherwise harmonic) are a median 0.6% off, or 12 cm⁻¹, with 12 too high. 30 are within 6%, and the worst is 7% off. Of 23 differences of 20 cm⁻¹ or more between like bands, 23 have the right sign, and their median error is 30%. That passed our marks, which were a median of 2.5%, nine in ten within 6%, four signs in five, and differences to 50%.", "Intensities weren't checked on surfaces. In 21 measured bands of 8 small gases, r²SCAN+rVV10's are a median 18% off, and lie between 0.7 and 1.6 times the measured ones, which are themselves unsure by 10 to 20%.", "On 10 structures, letting one more shell of atoms move moved the bands above 1200 cm⁻¹ by a median of under 0.1% (at most 0.9%), and moved or split the lower ones by a median 0.7% (at most 7.4%). The former's intensities of over 10 km/mol changed by a median of under 1% (at most 87%).", "On 10 structures, a cutoff of 800 eV with finer grids (or on a metal a finer k-mesh and semicore shells) moved the bands above 1200 cm⁻¹ by a median 0.4% (at most 0.9%), and moved or split the lower ones by a median 0.2% (at most 2.1%). The former's intensities of over 10 km/mol changed by a median 3% (at most 25%).", "Wavenumbers are unscaled, and are for this one structure at rest, with its periodic images moving in phase. Overtones, Fermi resonances, line widths, temperature, other conformers and sites, and coupling to groups that are held are all left out."], "doubts": ["Some of these results are doubtful; see the notes after them."], "after_the_step": {"moving_atoms": "HfIn₃PCl₄", "modes_given": "5 of 27", "bands": [{"assignment": "Hf–Cl stretch of Cl on Hf", "at": "Cl64", "modes": 1, "harmonic_per_cm": {"r²SCAN+rVV10": 409, "rev-vdW-DF2": 397, "PBEsol": 405}, "normal_intensity_km_per_mol": {"r²SCAN+rVV10": 27, "rev-vdW-DF2": 23, "PBEsol": 25}, "in_plane_intensity_km_per_mol": {"PBEsol": 28}, "bond_Å": {"r²SCAN+rVV10": 2.284, "rev-vdW-DF2": 2.296, "PBEsol": 2.28}, "force_constant_eV_per_Å2": 17.7}, {"assignment": "Hf–P stretch of P on Hf and three In", "at": "P60", "share_percent": 44, "mixed_with": "symmetric Hf–Cl stretch of Cl on Hf and In (34%); motion of the slab's own bonds (18%)", "modes": 1, "harmonic_per_cm": {"r²SCAN+rVV10": 364, "rev-vdW-DF2": 355, "PBEsol": 357}, "normal_intensity_km_per_mol": {"r²SCAN+rVV10": 13, "rev-vdW-DF2": 8.7, "PBEsol": 2.9}, "in_plane_intensity_km_per_mol": {"PBEsol": 57}, "bond_Å": {"r²SCAN+rVV10": 2.48, "rev-vdW-DF2": 2.488, "PBEsol": 2.48}, "force_constant_eV_per_Å2": 9.6}, {"assignment": "antisymmetric Hf–Cl stretch of Cl on Hf and In", "at": "Cl63 Cl65", "modes": 1, "harmonic_per_cm": {"r²SCAN+rVV10": 358, "rev-vdW-DF2": 351, "PBEsol": 354}, "normal_intensity_km_per_mol": {"r²SCAN+rVV10": 0.7, "rev-vdW-DF2": 0.9, "PBEsol": 4.7}, "in_plane_intensity_km_per_mol": {"PBEsol": 90}, "bond_Å": {"r²SCAN+rVV10": 2.337, "rev-vdW-DF2": 2.343, "PBEsol": 2.33}, "force_constant_eV_per_Å2": 13.2}, {"assignment": "symmetric Hf–Cl stretch of Cl on Hf and In", "at": "Cl63 Cl65", "share_percent": 67, "mixed_with": "Hf–P stretch of P on Hf and three In (29%)", "modes": 1, "harmonic_per_cm": {"r²SCAN+rVV10": 347, "rev-vdW-DF2": 339, "PBEsol": 342}, "normal_intensity_km_per_mol": {"r²SCAN+rVV10": 6.7, "rev-vdW-DF2": 7.7, "PBEsol": 8.9}, "in_plane_intensity_km_per_mol": {"PBEsol": 240}, "bond_Å": {"r²SCAN+rVV10": 2.337, "rev-vdW-DF2": 2.343, "PBEsol": 2.331}, "force_constant_eV_per_Å2": 13.2}, {"assignment": "In–Cl stretch of Cl on In", "at": "Cl62", "modes": 1, "harmonic_per_cm": {"r²SCAN+rVV10": 322, "rev-vdW-DF2": 304, "PBEsol": 317}, "normal_intensity_km_per_mol": {"r²SCAN+rVV10": 4.1, "rev-vdW-DF2": 3.9, "PBEsol": 3.8}, "in_plane_intensity_km_per_mol": {"PBEsol": 60}, "bond_Å": {"r²SCAN+rVV10": 2.382, "rev-vdW-DF2": 2.404, "PBEsol": 2.378}, "force_constant_eV_per_Å2": 9.3}], "agreement": "rev-vdW-DF2's wavenumbers lie a mean 3.1% below r²SCAN+rVV10's, and it agrees on the order of 7 of 7 pairs of bands 20 to 200 cm⁻¹ apart. PBEsol's wavenumbers lie a mean 1.4% below r²SCAN+rVV10's, and it agrees on the order of 7 of 7 pairs of bands 20 to 200 cm⁻¹ apart.", "positions_Å": "In49 4.16 0.39 12.99; In50 4.37 -5.83 13.26; In53 0.01 0.38 12.94; P60 2.09 -4.42 13.23; Hf61 2.00 -2.96 15.24; Cl62 4.00 -7.15 15.20; Cl63 0.12 -1.58 15.18; Cl64 1.91 -4.32 17.07; Cl65 3.92 -1.63 15.23"}, "notes": ["No bands were calculated before the step, where the reacting site has only bare atoms."], "notes_on_the_results": {"doubts": ["r²SCAN+rVV10's force constants after the step are noisy, as two that should be equal differ by 0.6 eV/Å²."]}, "run_times": ["r²SCAN+rVV10 relaxation in VASP, after a rough warm-up in PBEsol (65 atoms): 2,726 s on 32 vCPUs (Intel Xeon).", "r²SCAN+rVV10 force constants and dipole derivatives by finite differences in VASP, after a rough warm-up in PBEsol, 3 runs (65 atoms): 3,271 to 10,134 s each on 32 vCPUs (AMD EPYC, Intel Xeon).", "r²SCAN+rVV10 forces in two fields along the normal in VASP, after a rough warm-up in PBEsol (65 atoms): 1,641 s on 32 vCPUs (AMD EPYC).", "rev-vdW-DF2 relaxation in VASP, after a rough warm-up in PBEsol (65 atoms): 2,077 s on 16 vCPUs (AMD EPYC).", "rev-vdW-DF2 force constants and dipole derivatives by finite differences in VASP, after a rough warm-up in PBEsol, 2 runs (65 atoms): 2,851 to 16,156 s each on 16 vCPUs (Intel Xeon).", "rev-vdW-DF2 forces in two fields along the normal in VASP, after a rough warm-up in PBEsol (65 atoms): 1,493 s on 16 vCPUs (AMD EPYC).", "PBEsol relaxation in VASP, after a rough warm-up in PBEsol (65 atoms): 1,228 s on 16 vCPUs (AMD EPYC).", "PBEsol force constants and dipole derivatives by finite differences in VASP, after a rough warm-up in PBEsol, 2 runs (65 atoms): 1,785 to 14,399 s each on 16 vCPUs (AMD EPYC).", "PBEsol Born charges by perturbation theory in VASP, after a rough warm-up in PBEsol (65 atoms): 12,414 s on 16 vCPUs (AMD EPYC).", "PBEsol forces in two fields along the normal in VASP, after a rough warm-up in PBEsol (65 atoms): 1,022 s on 16 vCPUs (AMD EPYC)."]}